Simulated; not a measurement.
{"formula": "Te", "space_group": "P3_121", "property": "relaxed structure and ground state", "method": {"name": "PBE0", "program": "dft", "in_general": "The crystal is relaxed with density functional theory in a plane-wave PAW code, using PBE0, a hybrid functional with a quarter of exact exchange, with spin. DFT starts from a learned potential's guess (PET-MAD or PET-OMat) where that lies near the starting structure, and from the starting structure too where the guess goes far. A few collinear magnetic orders are tried wherever a moment survives, and the relaxation keeps the starting symmetry unless such an order lowers it. All this is at 0 K, for perfectly ordered crystals, without zero-point energy, spin–orbit coupling, a Hubbard U or long-range dispersion forces. Here r²SCAN relaxes each crystal first and searches its magnetic orders. PBE0 then relaxes it again on a coarser k-mesh, and its energy is corrected to the usual mesh by the change that r²SCAN shows between the two. In HSE06, where we tested it, that leaves an error of about 2 meV per atom in an insulator, and up to 20 in a metal. Where both functionals give a crystal no moments and a gap of over 0.15 eV, and r²SCAN shows that the coarser mesh displaces its structure, that is corrected in the same way.", "caveats": ["Spin–orbit coupling, which is left out, may narrow this gap. In our tests on 257 tellurides, pooled over methods from PBE and r²SCAN to hybrids and G₀W₀, it took 0.2 eV off the gap in the median, and up to 0.6."]}, "structure": {"cell": {"a": 4.736, "c": 5.769}, "sites": [["Te", "3a", 0.2449, 0, "1/3"]], "relaxed_in": "PBE0", "starting_structure": "a measured one from the Crystallography Open Database", "before_relaxation": {"space_group": "P3_121", "cell": {"a": 4.457, "c": 5.929}, "sites": [["Te", "3a", 0.2633, 0, "1/3"]]}}, "values": {"volume_Å3_per_atom": 37.35, "density_g_per_cm3": 5.67, "formation_energy_eV_per_atom": 0.0, "band_gap_eV": 1.73, "least_direct_gap_eV": 1.85, "magnetic_order": "none"}, "measured": ["Measured at an unlisted temperature: a = 4.457 Å and c = 5.929 Å (Cherin and Unger, Acta Crystallographica 23, 670, 1967; COD 2310839). The relaxed volume is 9.9% larger. In the measured cell, the relaxed fractional coordinates put every atom within 0.09 Å of its measured place."], "notes_on_the_results": {"notes": ["Relaxed Te: space group P3_121, 3 atoms in the primitive cell, 37.35 Å³ per atom, 5.67 g/cm³", "Neighbours: Te has 2 Te at 2.78 Å (103° apart).", "The strongest bonds, judged by their lengths, form chains, and the shortest contact between those is Te–Te at 3.70 Å.", "Formation energy: 0.000 eV per atom, from trigonal Te (space group P3_121).", "Magnetism: no moments.", "r²SCAN had relaxed the crystal to 36.42 Å³ per atom.", "Band gap (PBE0): 1.73 eV, indirect, from a point near k = (0.4, 0.21, 0.5) to H. At their nearest, the two edges' k-points lie 0.17 Å⁻¹ apart. The least direct gap is 1.85 eV, at H. Spin–orbit coupling, which is left out, may narrow this gap. In our tests on 257 tellurides, pooled over methods from PBE and r²SCAN to hybrids and G₀W₀, it took 0.2 eV off the gap in the median, and up to 0.6. On this structure r²SCAN's gap is 0.79 eV, and its least direct gap is 0.90 eV. Here k is in the reciprocal axes of the conventional cell."]}, "run_times": {"this_calculation": ["r²SCAN single point, 3 runs (3 atoms): from 3 s (100 k-points) to 8 s (8×8×8 k-mesh) on 4 vCPUs, summing to 18 s.", "r²SCAN relaxation, 2 runs (3 atoms): 11 s (240 k-points, 6 steps) and 12 s (448 k-points, 4 steps) on 4 vCPUs (Intel Xeon).", "PBE0 relaxation (3 atoms, 100 k-points, 7 steps): 18 s on 16 vCPUs (AMD EPYC).", "r²SCAN single point with band energies, 3 runs (3 atoms, 243 k-points): from 6 s (bands at 15 k-points) to 11 s (bands at 132 k-points) on 4 vCPUs (Intel Xeon), summing to 24 s.", "PBE0 single point (3 atoms, 144 k-points): 26 s on 16 vCPUs (Intel Xeon).", "PBE0 single point with band energies (3 atoms, 144 k-points, bands at 3 k-points): 17 s on 16 vCPUs (AMD EPYC).", "Together these used 21 vCPU-minutes."]}}